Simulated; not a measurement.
{"formula": "AgScO2", "space_group": "R-3m", "property": "point defect", "of": {"defect": "F on O's site"}, "method": {"name": "HSE06 supercell at one k-point, with the atoms held where r²SCAN left them after a search in PBEsol, and corrected for its size", "program": "VASP 6.6.1, with our DFT code for the band gap and the permittivities, and pydefect 0.10.1 for the correction", "known_error": "Twenty donors' levels were 0.13 eV from measured ones on average, but the eight deeper than 0.1 eV were 0.3 off and the worst 1.2."}, "notes": ["Charges from +1 to −1 were calculated, in a supercell of 64 atoms whose images lie 9.7 Å apart. There, at one mean-value k-point, away from Γ, VASP relaxed eleven defect structures with PBEsol, and then, with r²SCAN, the best at each charge that the defect held. A relaxation stops, often at its first step in the second functional, once it is predicted to gain under 4 meV more in the first or 8 meV in the second, and that gain is counted. One that runs out of steps may have up to 50 meV left. The size correction (after Kumagai and Oba) uses a static permittivity of 8.4 to 14.1 by axis.", "Only the nearest neighbours are listed, so longer bonds may be left out.", "The remaining notes are on the crystal's structure and ground state.", "r²SCAN puts Cu's and Ag's filled d levels too high, so such a compound's gap is typically 0.8 to 1.5 eV too narrow, and can close."], "caution": "Some of these results are doubtful; see the notes after them.", "structure": {"cell": {"a": 3.204, "c": 18.604}, "sites": [["Ag", "3a", 0, 0, 0], ["Sc", "3b", 0, 0, 0.5], ["O", "6c", 0, 0, 0.1116]], "relaxed_in": "r²SCAN", "starting_structure": "a calculated one from the Materials Project"}, "values": {"host_band_gap_eV": 3.51, "stable_charges": [1, 0, -1], "transition_levels": [{"charges": "+1/0", "above_valence_band_eV": 2.91, "below_conduction_band_eV": 0.6}, {"charges": "0/-1", "above_valence_band_eV": 3.13, "below_conduction_band_eV": 0.39}]}, "ground_state": {"method": "r²SCAN", "program": "our DFT code", "energy_above_hull_meV_per_atom": 0, "magnetic_order": "none"}, "notes_on_the_results": {"notes": ["VASP then ran HSE06 on four of the defect's structures and on the perfect cell, with the atoms held. Those are the states that were stable in r²SCAN or might become so, and the hybrid hasn't tested any other charge. The valence-band top is the perfect cell's highest level, moved by r²SCAN's step from its k-point to the true top, and the gap of 3.5 eV is HSE06's by our DFT code.", "As the Fermi level rises through the gap, the defect's charge goes from +1 to 0, then −1. (+1/0) lies 2.91 eV above the valence-band top and 0.60 eV below the conduction-band bottom. (0/−1) lies 3.13 eV above the valence-band top and 0.39 eV below the conduction-band bottom.", "Counting from the valence-band top, the study from r²SCAN's energies, in the same gap, has (+1/0) at 2.77 eV; (0/−1) unsettled at 3.13 eV. That study's energy at a charge of 0 isn't plain r²SCAN's, whose self-interaction tends to spread a carrier. The trapped electron's energy is taken from its orbital, as calculated in the same structure without that carrier. Not all of that study's levels are settled.", "At a charge of +1, it has 1 Ag at 2.17 Å and 3 Sc at 2.25 Å, where O had 1 Ag at 2.08 Å and 3 Sc at 2.11 Å. At a charge of 0, with one unpaired electron and 33% of the atoms' spin on one Ag, it has 3 Sc at 2.17 Å and 1 Ag at 2.34 Å, where O had 1 Ag at 2.08 Å and 3 Sc at 2.11 Å. At a charge of −1, it has 3 Sc at 2.12 Å and 1 Ag at 2.47 Å, where O had 1 Ag at 2.08 Å and 3 Sc at 2.11 Å, and lies 0.3 Å off the site.", "With self-interaction taken out, the study in r²SCAN traps an electron 0.74 eV from the conduction-band bottom, at a charge of 0. Methods can differ by half an eV or more on such a carrier, even on one structure.", "The charge 0 is stable by only 0.11 eV, which is within this method's error, so it may not be stable at all. HSE06 often makes so wide a gap too narrow, by a few tenths of an eV or, in the widest, by over 2 eV, so levels may lie further from one edge or both than is given, and one just inside the true gap may be missed."]}, "run_times": {"this_property": ["Our DFT code, r²SCAN single point (4 atoms, 196 k-points): 5 s on 4 vCPUs (AMD EPYC).", "Our DFT code, HSE06 single point with band energies, 2 runs (4 atoms, 196 k-points): 13 s (bands at 1 k-point) and 21 s (bands at 2 k-points) on 16 vCPUs (AMD EPYC).", "Our DFT code, r²SCAN single point with band energies (4 atoms, 432 k-points, bands at 4 k-points): 6 s on 4 vCPUs (AMD EPYC).", "Our DFT code, r²SCAN DFPT Γ-point phonons, permittivity and Born charges with their ground state (4 atoms, 196 k-points, further k-points of its own for the field's response): 20 s on 4 vCPUs (AMD EPYC).", "pydefect, finite-size charge corrections, 16 runs: 2 to 7 s each on 4 vCPUs (AMD EPYC), summing to 53 s.", "Its runs, timed or not, include those on the perfect crystal, and the semilocal search for the defect's structures."]}}